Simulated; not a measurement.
{"formula": "C6H5AlO6P2", "space_group": "P2_1/c", "property": "effective masses", "method": {"name": "r²SCAN+rVV10 without spin–orbit coupling or phonons, as the bare bands' conductivity masses, averaged over each edge's carriers at 300 K", "program": "The DFT code and BoltzTraP2 26.3.1"}, "notes": ["A carrier's mass is the harmonic mean over directions.", "The distance to the next band is the least at one k-point, among the states within 0.1 eV of the edge.", "A density-of-states mass gives the effective density of states at 300 K, and can lie under the conductivity mass where a band isn't parabolic.", "The remaining notes are on the crystal's structure and ground state.", "The gap in r²SCAN+rVV10 is typically 20 to 30% too narrow, by our tests."], "caution": "Some of these results are doubtful; see the notes after them.", "values": {"electron_mass_mₑ": 6.6, "electron_masses_by_direction_mₑ": {"along b": 5.0, "at 8° from the normal to the ab plane": 5.5, "at 8° from a": 14}, "electron_density_of_states_mass_mₑ": 5.2, "effective_density_of_conduction_states_at_300_K_per_cm3": 3e+20, "conduction_bottom_at": "Γ", "distance_to_the_next_conduction_band_eV": 0.0, "hole_mass_mₑ": 8.2, "hole_masses_by_direction_mₑ": {"at 13° from a": 4.5, "at 13° from the normal to the ab plane": 9.2, "along b": 27}, "hole_density_of_states_mass_mₑ": 15, "effective_density_of_valence_states_at_300_K_per_cm3": 1.4e+21, "valence_top_at": "Γ", "distance_to_the_next_valence_band_eV": 0.0}, "structure": {"cell": {"a": 9.838, "b": 8.684, "c": 9.923, "beta": 105.18}, "sites": [["Al", "4e", 0.0183, 0.0926, 0.3222], ["H", "4e", 0.1726, 0.7171, 0.5818], ["H", "4e", 0.295, 0.1112, 0.9843], ["H", "4e", 0.3737, 0.5062, 0.2532], ["H", "4e", 0.3769, 0.0089, 0.2564], ["H", "4e", 0.4568, 0.6167, 0.5275], ["C", "4e", 0.3206, 0.1951, 0.6247], ["C", "4e", 0.3674, 0.1968, 0.0428], ["C", "4e", 0.4123, 0.0814, 0.6948], ["C", "4e", 0.3999, 0.6912, 0.8885], ["C", "4e", 0.4482, 0.5795, 0.8112], ["C", "4e", 0.4936, 0.6992, 0.4635], ["P", "4e", 0.1399, 0.2016, 0.6283], ["P", "4e", 0.2181, 0.7007, 0.8873], ["O", "4e", 0.0516, 0.2069, 0.4769], ["O", "4e", 0.1095, 0.0605, 0.7072], ["O", "4e", 0.1151, 0.1496, 0.2009], ["O", "4e", 0.1365, 0.7282, 0.2494], ["O", "4e", 0.1636, 0.5434, 0.9115], ["O", "4e", 0.2176, 0.684, 0.5092]], "relaxed_in": "r²SCAN+rVV10", "starting_structure": "a measured one from the Crystallography Open Database"}, "ground_state": {"method": "r²SCAN+rVV10", "program": "dft", "energy_above_hull_meV_per_atom": 106, "magnetic_order": "none"}, "notes_on_the_results": {"notes": ["Two bands meet at the valence top, to within 5 meV."], "on_the_method": {"known_error": "We have no test on bands as narrow as its electrons' and holes', whose masses depend strongly on the functional, and whose real carriers often hop as small polarons."}}, "run_times": {"this_property": ["r²SCAN+rVV10 single point with band energies, 5 runs (80 atoms, 18 k-points): from 22 s (bands at 26 k-points) to 1.8 min (bands at 320 k-points) on 16 vCPUs (AMD EPYC), summing to 6.2 min.", "BoltzTraP2, band interpolation and Boltzmann transport (80 atoms, 12 bands, 385 irreducible k-points): 5 s on 4 vCPUs (AMD EPYC).", "Together these used 99 vCPU-minutes."]}}